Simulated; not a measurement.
{"formula": "FePt4Ag", "space_group": "P4/mmm", "property": "relaxed structure and formation energy", "method": {"name": "r²SCAN", "program": "our DFT code", "known_error": "On magnetic metals in our tests, it missed measured formation enthalpies by 0.08 eV per atom and volumes by 2% on average. Its competing phases and elements may have used any of our builds. Put on one zero, their energies agreed within 0.13 meV per atom in nine of ten, but about one magnetic run in fifty ended in another state."}, "notes": ["A learned potential took the relaxation's first steps, and DFT finished it. No distortion of lower symmetry was looked for, except any that an order of spins or orbitals brings, so the crystal may be unstable against one.", "The values with spin–orbit coupling rest on a further run, with no atom moved and the spins started along c. All the others leave it out. In our tests on six compounds, our DFT code and VASP differed by 0.01 eV per atom on average in the coupling's effect on the formation energy.", "The hull is built from a list of measured and predicted phases of these elements, in the same method. Most of those were relaxed by a learned potential and then loosely by DFT, which in a few left the potential's cell as it was.", "In our tests the cohesive energies of 22 transition metals missed by 0.4 eV per atom on average, and a compound carries its elements' errors in proportion.", "The states at the Fermi level are averaged over about 0.1 eV.", "A label such as Pt1 counts that element's sites, in the structure's order.", "The formation energy is relative to ferromagnetic bcc Fe, fcc Pt and fcc Ag.", "Our list of phases has no other structure of this formula, so none was compared.", "r²SCAN puts the magnetic metals Cr, Fe and Co too low in energy beside many of their compounds, so one that has been made can seem unstable, most of all where that element is among its competing phases. In our tests, the formation energies of CoSb, Co₂P, Zr₂Co, HfCo₂, FeGe, FeSi and Cr₃Si lay about 0.1 to 0.2 eV per atom above measured ones, but those of Pt's alloys with Cr or Fe (CrPt₃, FePt, FePt₃ and Fe₃Pt) lay about as far below.", "r²SCAN can give a metal moments that are too large, or that the real one lacks, and can choose the wrong order."], "caution": "Some of these results are doubtful; see the notes after them.", "values": {"formation_energy_eV_per_atom": -0.149, "energy_above_hull_meV_per_atom": 76, "cohesive_energy_eV_per_atom": 5.19, "band_gap_eV": 0.0, "states_at_fermi_level_per_eV_per_atom": 0.59, "unenhanced_sommerfeld_coefficient_mJ_per_K2_per_mol_of_atoms": 1.39, "density_g_per_cm3": 17.28, "volume_Å3_per_atom": 15.12, "magnetic_order": "ferromagnetic", "kind_of_order_is_decided_in_this_method": false, "net_moment_μB_per_formula_unit": 4.12, "formation_energy_with_spin_orbit_eV_per_atom": -0.134, "band_gap_with_spin_orbit_eV": 0.0, "states_at_fermi_level_with_spin_orbit_per_eV_per_atom": 0.67, "dimensions_of_bonding": 3, "is_polar": false, "nearest_neighbours_Å": {"Fe–Pt": 2.66, "Ag–Ag": 2.75, "Pt–Pt": 2.75}, "neighbours": {"Fe": "8 Pt at 2.66 Å and 4 Fe at 2.75 Å [cuboctahedron]", "Pt1": "8 Pt (4 at 2.75 and 4 at 2.83 Å) and 4 Ag at 2.88 Å [cuboctahedron]", "Pt2": "4 Fe at 2.66 Å and 8 Pt (4 at 2.75 and 4 at 2.83 Å) [cuboctahedron]", "Ag": "4 Ag at 2.75 Å and 8 Pt at 2.88 Å [cuboctahedron]"}, "lowest_mixture_of_other_formulas": [{"formula": "FePt3", "space_group": "Pm-3m", "share_of_atoms": 0.667, "formation_energy_eV_per_atom": -0.297, "structure_is_from": "the Materials Project"}, {"formula": "PtAg", "space_group": "R-3m", "share_of_atoms": 0.333, "formation_energy_eV_per_atom": -0.082, "structure_is_from": "the Materials Project"}], "energy_above_that_mixture_meV_per_atom": 76}, "structure": {"cell": {"a": 2.75, "c": 11.993}, "sites": [["Fe", "1a", 0, 0, 0], ["Pt", "2g", 0, 0, 0.3225], ["Pt", "2h", 0.5, 0.5, 0.1508], ["Ag", "1d", 0.5, 0.5, 0.5]], "relaxed_in": "r²SCAN", "before_relaxation": {"source": "a calculated one from the Alexandria database", "space_group": "P4/mmm", "cell": {"a": 2.764, "c": 12.115}, "sites": [["Fe", "1a", 0, 0, 0], ["Pt", "2g", 0, 0, 0.3217], ["Pt", "2h", 0.5, 0.5, 0.1499], ["Ag", "1d", 0.5, 0.5, 0.5]]}}, "notes_on_the_results": {"notes": ["Another state ties with parallel spins, which are shown by convention.", "The magnetic order is undecided, since the lowest states are too close to rank with confidence."]}, "run_times": {"relaxation_and_ground_state": ["The learned potential PET-OMat, first guess at the structure, which DFT may not use (6 atoms): 10 s on 4 vCPUs (AMD EPYC).", "Our DFT code, r²SCAN single point, 11 runs: from 9 s (6 atoms, 98 k-points, spin-polarised) to 34 s (6 atoms, 1,296 k-points, spin-polarised) on 4 vCPUs, summing to 3.9 min.", "Our DFT code, r²SCAN single point, 8 runs (spin-polarised): from 11 s (12 atoms, 256 k-points, light settings) to 37 s (24 atoms, 128 k-points, light settings) on 16 vCPUs (AMD EPYC), summing to 2.9 min.", "Our DFT code, r²SCAN relaxation, 3 runs (spin-polarised): from 13 s (6 atoms, 392 k-points, 5 steps) to 16 s (6 atoms, 1,296 k-points, 5 steps) on 16 vCPUs (AMD EPYC), summing to 44 s.", "Our DFT code, r²SCAN single point with band energies (6 atoms, 1,296 k-points, bands at 241 k-points, spin-polarised): 18 s on 16 vCPUs (AMD EPYC).", "Our DFT code, r²SCAN single point with density of states (6 atoms, 363 k-points, 2,904-point k-mesh for the density of states, spin-polarised): 10 s on 16 vCPUs (AMD EPYC).", "Our DFT code, r²SCAN+SOC single point with density of states (6 atoms, 363 k-points, 2,904-point k-mesh for the density of states): 28 s on 16 vCPUs (AMD EPYC).", "Together these used 89 vCPU-minutes."]}}